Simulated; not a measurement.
{"guest": "H", "face": "Al₃Ta(110)", "about": "H on the face and between the atoms under it. That bears on whether it gathers at the face of a growing film of Al3Ta, or is buried in it. The face was cut from the crystal with a = 3.85, c = 8.55 Å, with Al outermost.", "coverage": "1 H atom in the cell, or 1.4 on each nm²", "method": "Plane-wave PAW DFT in VASP 6.6.1, with its usual datasets at 450 eV. rev-vdW-DF2 made the structures, from the proposals of the learned potential PET-MAD. RPBE, BEEF-vdW and r²SCAN+rVV10 are single points on those, with all lengths scaled to each one's own lattice. The face is an ideal one, in a small cell with no other defect, and energies are electronic unless they say otherwise. The slab is Al42Ta12, 10.8 Å thick with its lowest 18 atoms held, in a cell of 0.70 nm² by 24.4 Å. Its k-mesh is 3×3 for structures and 4×4 shifted for energies, which are extrapolated from a Gaussian smearing of 0.2 eV, and have a dipole correction. The slab's runs have no spin, and each state was tested for a magnet from one start in rev-vdW-DF2. Against rev-vdW-DF2's, lengths are +0.9% in RPBE, +0.2% in BEEF-vdW, -0.5% in r²SCAN+rVV10. A depth is measured from the surface that a ball of radius 4 Å traces as it rolls over the film's nuclei. An atom is on the face where that is negative, shallow down to 2.15 Å, and deep from there to 5 Å.", "search": "PET-MAD relaxed 224 starts of the atom, on the face and under it, and found 14 minima that leave the other atoms on their sites. DFT relaxed the lowest few of each zone, and also started in up to three shallow holes where PET-MAD has no minimum. A zone's state is the lowest that ended there. Any structure in which whole planes of the film had slid was set aside, even if lower, since these values are for the unfaulted film. PET-MAD then tried 25 bands between near minima, and 48 pushes of the atom. A top is the highest saddle that DFT converged on the lowest route that was found between two states, and was followed down on both sides. A route may begin at any site on the face whose depth is less than −0.8 Å, since moves along the face are taken to be easier. A lower state or route may exist, and a hop this near the face needn't have the bulk's barrier.", "known_errors": ["Our check against measurements, mostly quoted ones, had only lone atoms in pure metals, with no halogen and only two on a lattice site. It added the interstitials' zero-point energies. For the deepest H's energy against the enthalpy of solution in the bulk, in 14 cases (H), rev-vdW-DF2 was off by a mean 0.11 eV (24% of their mean size), and by 21% in the changes between them, which met our mark. The first figure is 42% in RPBE, 52% in BEEF-vdW and 23% in r²SCAN+rVV10. For the face's state against the deepest, beside the enthalpy of segregation, in 15 cases (C, S, Si and H), rev-vdW-DF2 was off by a mean 0.29 eV (23% of their mean size), and by 56% in the changes between them, which missed our mark. The first figure is 25% in RPBE, 25% in BEEF-vdW and 30% in r²SCAN+rVV10. Those on a lattice site were off by 0.70 eV (50%) and 0.75 eV (79%), against measurements that we had marked beforehand as weak.", "For the barriers against measured ones, most of which are of diffusion in the bulk and were set beside the inner hop's, in 15 cases (C, H, N and O), rev-vdW-DF2 was off by a mean 0.24 eV (18% of their mean size), and by 34% in the changes between them, which missed our mark. The first figure is 17% in RPBE, 19% in BEEF-vdW and 19% in r²SCAN+rVV10.", "In random samples, the differences between a case's states and tops moved by a mean 0.01 eV (1% of their mean size) and at most 0.10 eV, in 174 cases, with two more k-points each way in rev-vdW-DF2. Lone atoms' formation energies then moved by a mean 0.01 eV (1% of their mean size) and at most 0.14 eV, in 171 cases. The Bader charges' grid wasn't tested.", "Our DFT code, a second code with its own datasets, differed on the energies between states and tops by a mean 0.02 eV (1% of their mean size) and at most 0.14 eV, in 122 cases, and in r²SCAN+rVV10 by a mean 0.02 eV (1% of their mean size) and at most 0.15 eV, in 122 cases. It didn't repeat the formation energies.", "On lattice sites, a larger slab moved those differences in rev-vdW-DF2 by a mean 0.11 eV (13% of their mean size) and at most 0.53 eV, in 18 cases, and the formation energies by a mean 0.09 eV (5% of their mean size) and at most 0.59 eV, in 20 cases.", "Between the atoms, a larger slab moved those differences in rev-vdW-DF2 by a mean 0.08 eV (4% of their mean size) and at most 0.37 eV, in 9 cases, and the formation energies by a mean 0.05 eV (4% of their mean size) and at most 0.20 eV, in 9 cases.", "With three times the starts, on the same potential, 1 of 119 states and 1 of 15 tops were new or over 0.05 eV lower."], "states": {"on the face": {"formation_energy_eV": {"from": "½ H2, in the gas", "rev-vdW-DF2": 0.04, "RPBE": 0.15, "BEEF-vdW": 0.13, "r²SCAN+rVV10": 0.02, "range": "0.13 eV, of values near zero", "signs": "too near zero to tell"}, "in_rev-vdW-DF2": {"depth_Å": -1.43, "height_over_the_clean_face's_outermost_atoms_Å": 1.2, "nearest_neighbours_Å": {"Al": [1.81, 1.81]}, "bader_charge_e": -0.83, "largest_move_of_a_film_atom_Å": 0.09, "strain_energy_of_the_film_without_its_guests_on_the_structures_mesh_eV": 0.06, "wavenumbers_cm-1": "486 859 1105", "it_and_its_neighbours_Å": "H 0.00 0.00 1.20; Al 0.42 -1.34 0.06; Al 0.42 1.34 0.06"}}, "shallow": {"formation_energy_eV": {"from": "½ H2, in the gas", "rev-vdW-DF2": 0.46, "RPBE": 0.61, "BEEF-vdW": 0.65, "r²SCAN+rVV10": 0.47, "range": "0.19 eV, 35% of their mean size", "signs": "agree"}, "energy_over_that_on_the_face_eV": {"rev-vdW-DF2": 0.41, "RPBE": 0.46, "BEEF-vdW": 0.53, "r²SCAN+rVV10": 0.45, "range": "0.12 eV, 26% of their mean size", "signs": "agree"}, "in_rev-vdW-DF2": {"depth_Å": 0.97, "height_over_the_clean_face's_outermost_atoms_Å": -1.47, "nearest_neighbours_Å": {"Ta": [1.82], "Al": [1.91, 1.91, 2.11, 2.11]}, "bader_charge_e": -1.04, "largest_move_of_a_film_atom_Å": 0.09, "strain_energy_of_the_film_without_its_guests_on_the_structures_mesh_eV": 0.16, "wavenumbers_cm-1": "704 725 1608", "it_and_its_neighbours_Å": "H 0.00 0.00 -1.47; Ta 1.81 0.00 -1.26; Al -0.37 -1.43 -2.68; Al -0.37 1.43 -2.68; Al -0.36 -1.39 0.06; Al -0.36 1.40 0.06"}}, "deep": {"formation_energy_eV": {"from": "½ H2, in the gas", "rev-vdW-DF2": 0.47, "RPBE": 0.63, "BEEF-vdW": 0.67, "r²SCAN+rVV10": 0.48, "range": "0.20 eV, 36% of their mean size", "signs": "agree"}, "energy_over_that_on_the_face_eV": {"rev-vdW-DF2": 0.43, "RPBE": 0.47, "BEEF-vdW": 0.55, "r²SCAN+rVV10": 0.47, "range": "0.12 eV, 25% of their mean size", "signs": "agree"}, "in_rev-vdW-DF2": {"depth_Å": 3.19, "height_over_the_clean_face's_outermost_atoms_Å": -3.8, "nearest_neighbours_Å": {"Ta": [1.83], "Al": [1.93, 1.93, 2.13, 2.14]}, "bader_charge_e": -1.08, "largest_move_of_a_film_atom_Å": 0.12, "strain_energy_of_the_film_without_its_guests_on_the_structures_mesh_eV": 0.18, "wavenumbers_cm-1": "509 673 1647", "it_and_its_neighbours_Å": "H 0.00 0.00 -3.80; Ta -1.82 0.00 -3.96; Al 0.37 -1.43 -2.56; Al 0.37 1.43 -2.56; Al 0.35 1.40 -5.37; Al 0.35 -1.40 -5.37"}}}, "barriers": {"rates": "By transition-state theory for one atom, at kT/h over the highest in free energy of the top and the two states, with no tunnelling or count of equivalent paths. Only that atom vibrates, harmonically and as in rev-vdW-DF2, with modes under 50 cm⁻¹ raised to that. At a top it has the two modes across its own motion.", "°C": [200, 300, 400], "from the face to the shallow state": {"route": "PET-MAD's route has 2 saddles, of which DFT tried the highest 2. DFT tried the tops of 2 routes.", "inward": {"barrier_eV": {"rev-vdW-DF2": 0.66, "RPBE": 0.73, "BEEF-vdW": 0.79, "r²SCAN+rVV10": 0.77, "range": "0.13 eV, 18% of their mean size"}, "rev-vdW-DF2_zero_point_change_to_the_top_eV": 0.04, "rev-vdW-DF2_prefactor_at_300_°C_per_s": "7.3e+12", "log10_rate_constant_per_s": {"rev-vdW-DF2": [5.3, 6.7, 7.6], "RPBE": [4.6, 6.1, 7.1], "BEEF-vdW": [3.9, 5.5, 6.6], "r²SCAN+rVV10": [4.2, 5.8, 6.8], "range": [1.4, 1.2, 1.0]}}, "outward": {"barrier_eV": {"rev-vdW-DF2": 0.25, "RPBE": 0.28, "BEEF-vdW": 0.27, "r²SCAN+rVV10": 0.31, "range": "0.06 eV, 22% of their mean size"}, "rev-vdW-DF2_zero_point_change_to_the_top_eV": 0.0, "rev-vdW-DF2_prefactor_at_300_°C_per_s": "8.6e+12", "log10_rate_constant_per_s": {"rev-vdW-DF2": [10.2, 10.7, 11.1], "RPBE": [9.9, 10.5, 10.9], "BEEF-vdW": [10.0, 10.5, 10.9], "r²SCAN+rVV10": [9.5, 10.1, 10.6], "range": [0.7, 0.6, 0.5]}}, "top_in_rev-vdW-DF2": {"depth_Å": 0.75, "height_over_the_clean_face's_outermost_atoms_Å": -1.18, "nearest_neighbours_Å": {"Al": [1.74, 1.75], "Ta": [1.79]}, "bader_charge_e": -0.97, "largest_move_of_a_film_atom_Å": 0.33, "strain_energy_of_the_film_without_its_guests_on_the_structures_mesh_eV": 0.38, "wavenumbers_cm-1": "1297 1816", "it_and_its_neighbours_Å": "H 0.00 0.00 -1.18; Al -0.77 0.55 0.29; Al -0.68 0.54 -2.70; Ta 1.57 -0.87 -1.27"}, "minima_on_its_two_sides_in_rev-vdW-DF2": {"outer": {"is": "on the face", "depth_Å": -0.76, "eV_against_the_top_on_the_structures_mesh": -0.45}, "inner": {"is": "shallow", "depth_Å": 0.98, "eV_against_the_top_on_the_structures_mesh": -0.24}}}, "from the shallow state to the deep state": {"route": "PET-MAD's route has 3 saddles, of which DFT tried the highest 3. DFT tried the tops of 2 routes.", "inward": {"no_single_barrier_or_rate": "In rev-vdW-DF2 on the structures' mesh, the route passes a minimum 0.21 eV under this state, at a depth of -0.8 Å, from which it has to climb 0.56 eV. That minimum would hold the atom, and the top's height wouldn't give the time that this way takes.", "top_over_this_state_eV": {"rev-vdW-DF2": 0.35, "RPBE": 0.35, "BEEF-vdW": 0.36, "r²SCAN+rVV10": 0.38, "range": "0.03 eV, 8% of their mean size"}}, "outward": {"no_single_barrier_or_rate": "In rev-vdW-DF2 on the structures' mesh, the route passes a minimum 0.23 eV under this state, at a depth of -0.8 Å, from which it has to climb 0.45 eV. That minimum would hold the atom, and the top's height wouldn't give the time that this way takes.", "top_over_this_state_eV": {"rev-vdW-DF2": 0.34, "RPBE": 0.34, "BEEF-vdW": 0.34, "r²SCAN+rVV10": 0.37, "range": "0.03 eV, 9% of their mean size"}}, "top_in_rev-vdW-DF2": {"depth_Å": 1.05, "height_over_the_clean_face's_outermost_atoms_Å": -1.68, "nearest_neighbours_Å": {"Al": [1.78, 1.81, 2.2], "Ta": [1.86]}, "bader_charge_e": -1.04, "largest_move_of_a_film_atom_Å": 0.37, "strain_energy_of_the_film_without_its_guests_on_the_structures_mesh_eV": 0.34, "wavenumbers_cm-1": "1304 1483", "it_and_its_neighbours_Å": "H 0.00 0.00 -1.68; Al 0.97 -1.15 -0.73; Al -1.44 0.34 -2.71; Ta 0.83 1.61 -1.27; Al -1.36 0.29 0.02"}, "minima_on_its_two_sides_in_rev-vdW-DF2": {"outer": {"is": "on the face", "depth_Å": -0.77, "eV_against_the_top_on_the_structures_mesh": -0.56}, "inner": {"is": "shallow", "depth_Å": 1.51, "eV_against_the_top_on_the_structures_mesh": -0.26}}}}, "doubts": ["Some of these results are doubtful; see the notes after them."], "notes_on_the_results": {"doubts": ["The top before the deep state has a minimum on its outer side that lies 0.21 eV under that side's state, so the barrier from there is that much higher."]}, "run_times": ["rev-vdW-DF2 single points on a crystal at several volumes in VASP (4 atoms): 444 s on 16 vCPUs (AMD EPYC).", "RPBE single points on a crystal at several volumes in VASP (4 atoms): 73 s on 16 vCPUs (AMD EPYC).", "BEEF-vdW single points on a crystal at several volumes in VASP (4 atoms): 571 s on 16 vCPUs (AMD EPYC).", "r²SCAN+rVV10 single points on a crystal at several volumes in VASP (4 atoms): 232 s on 16 vCPUs (AMD EPYC).", "a search with the learned potential PET-MAD, 6 runs (54 to 55 atoms): 15 to 1,143 s each on 16 vCPUs (AMD EPYC, Intel Xeon).", "rev-vdW-DF2 relaxation of a slab in VASP, with the learned potential PET-MAD choosing the steps, 13 runs (54 to 55 atoms): 322 to 834 s each on 16 vCPUs (AMD EPYC, Intel Xeon).", "rev-vdW-DF2 single point on a slab in VASP, with Bader's charges by critic2, 8 runs (54 to 55 atoms): 274 to 450 s each on 16 vCPUs (AMD EPYC).", "RPBE, BEEF-vdW and r²SCAN+rVV10 single points on a slab in VASP, 6 runs (54 to 55 atoms): 1,176 to 2,047 s each on 16 vCPUs (AMD EPYC, Intel Xeon).", "rev-vdW-DF2 test for spin in VASP (54 atoms): 876 s on 16 vCPUs (AMD EPYC).", "rev-vdW-DF2 test for spin, force constants of a guest, and single point without it in VASP, 6 runs (55 atoms): 1,141 to 1,703 s each on 16 vCPUs (AMD EPYC, Intel Xeon).", "rev-vdW-DF2 search for a saddle in VASP, with the learned potential PET-MAD choosing the steps, 7 runs (55 atoms): 459 to 952 s each on 16 vCPUs (AMD EPYC, Intel Xeon).", "rev-vdW-DF2 relaxations from a saddle's two sides in VASP, with the learned potential PET-MAD choosing the steps, 2 runs (55 atoms): 1,094 to 1,479 s each on 16 vCPUs (AMD EPYC, Intel Xeon).", "rev-vdW-DF2 relaxation of a molecule, and its single points in four functionals, in VASP (2 atoms): 132 s on 16 vCPUs (AMD EPYC)."]}